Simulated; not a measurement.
{"film": "amorphous SiO₂ of ordinary density, built by bond switching", "guest": "Pt", "method": "Plane-wave PAW DFT in our DFT code, at Γ, in fixed periodic cells with one added atom of the guest. Many starts were proposed by a learned potential, and r²SCAN found every structure here, with a cutoff of 330 eV, coarse grids and a held total spin. Energies are single points at those structures, with a free spin and the program's search for lower electronic states, in r²SCAN, r²SCAN+rVV10 and PBEsol at 570 eV, and in HSE06 and DD-PBE0 at 510 eV. (The cutoffs are smooth, and the program's warnings quote their upper ends, 10% higher.) Another method may prefer another site, spin or path than r²SCAN's. DD-PBE0 is PBE0 with 1/ε∞ of exact exchange, here 0.47. A full shell with a wide gap was tested for a magnetic state only in r²SCAN. There is no spin–orbit coupling, and no thermal or zero-point term. A cell's highest filled and lowest empty Kohn–Sham levels are given where they lie at the guest, shifted for its images, which can put them outside the gap.", "cells": "The film is modelled by 5 periodic cells, with no surface, which were chosen from 12 for a low energy and a wide gap. Each was built from chosen groups, with no dangling bond, by Wooten, Winer and Weaire's bond switching on our own rough springs, at a chosen 2.2 g/cm³, so its chemistry is assumed, and a deposited film has more defects. The learned potential PET-MAD-S 1.6 then relaxed each, with or without a brief anneal, and kept whichever of 50 or more local disturbances lowered it, and r²SCAN+rVV10 relaxed it to zero stress. This record uses 2 of them.", "check_against_measurements": "We found no measured energy of solution or charge level to check these against. Ten ions' bonds in silica, two silicate glasses and As₂Se₃ were a mean of 3.7% from those in X-ray absorption, and mostly too long, which missed our mark of 3%. The measured ions have compensating charges nearby, which these lack, and six are in a glass of another composition.", "known_errors": "Cells scatter by a median 0.14 eV, and in 10 trials another seed's first search moved the stablest energy by a mean of 0.15 eV (each about 6% of a typical one), and at worst by 0.65 eV. In cells four times as large, 9 energies at charge +1 moved by a mean of 0.02 eV (about 1%), 16 at +2 by 0.10 eV (2%), and 10 at higher charges by 0.25 eV (5%), and at worst by 0.53 eV. About a tenth of charged sites have a potential that is centred away from the guest, and can be further off. VASP's r²SCAN, at the same structures, differed from 21 energies of solution by a mean of 0.04 eV (1.5%). A search twice as hard found a site over 0.1 eV lower for 16 of 81 charges, and ended that much higher for 3. Real films have rarer and deeper sites, and other defects, than a few small cells do, and their density may differ.", "film_alone": {"atoms_in_a_cell": {"Si": 36, "O": 72}, "density_g_per_cm3": 2.27, "r²SCAN_permittivity_at_Γ_as_a_median_of_three_cells": {"static": 3.81, "optical": 2.13}, "gap_at_Γ_eV": {"r²SCAN": 6.45, "r²SCAN+rVV10": 6.32, "PBEsol": 5.72, "HSE06": 7.55, "DD-PBE0": 10.63}}, "definitions": "An energy of solution is that of moving one atom from its own crystal (fcc Pt, relaxed in each semilocal method on a dense mesh), or from the vacuum, to the lowest site found in a cell. Any electrons go to or from the middle of that method's gap. A real contact sets another Fermi level, and each eV higher adds the charge × 1 eV, so a negative energy needn't mean that the metal dissolves. A charge is the whole cell's, and needn't be the guest's oxidation state. Its images are corrected by Kumagai and Oba's scheme. Charges from −1 to +3 were tried. A learned potential relaxed over 100 starts in a cell, in its voids and its bonds, and at each charge r²SCAN relaxed the lowest few and some others. In cell 1 r²SCAN also started from low sites found there for Tl. The guest replaces no atom, so a slow reaction with the film could end lower. A charge has values only if r²SCAN leaves no loose electron, hole or spin in the film in at least half of the cells, though the film's own bonds may take up or give a pair of electrons. A level under 0 or over the gap lies in a band. Two of the film's atoms count as bonded up to 0.33 Å over their covalent radii's sum, unless both are Si, Ge, B or P and they share two or more N, O or C neighbours. A bond is listed as broken or made only if their distance also changes by over 0.5 Å, and a metal's contacts with metals, Si or Ge aren't listed.", "stablest_charge_at_mid-gap": {"r²SCAN": "0", "r²SCAN+rVV10": "0", "PBEsol": "0", "HSE06": "0", "DD-PBE0": "0"}, "its_mean_energy_of_solution_eV": {"from_its_crystal": {"r²SCAN": 3.23, "r²SCAN+rVV10": 3.31, "PBEsol": 3.45}, "from_the_free_atom": {"r²SCAN": -2.44, "r²SCAN+rVV10": -2.8, "PBEsol": -2.97, "HSE06": -1.83, "DD-PBE0": -1.51}}, "references'_moments_μB": {"the_free_atom": 2.0}, "mean_charge_levels_over_the_valence_edge_eV": {"r²SCAN": {"+3/+2": -1.65, "+2/+1": 0.98, "+1/0": 1.97, "0/−1": 4.97}, "r²SCAN+rVV10": {"+3/+2": -1.64, "+2/+1": 1.0, "+1/0": 2.01, "0/−1": 4.93}, "PBEsol": {"+3/+2": -1.63, "+2/+1": 1.03, "+1/0": 1.49, "0/−1": 4.76}, "HSE06": {"+3/+2": -1.22, "+2/+1": 1.95, "+1/0": 2.77, "0/−1": 6.05}, "DD-PBE0": {"+3/+2": 0.3, "+2/+1": 3.85, "+1/0": 4.79, "0/−1": 8.11}}, "methods_agree_on": {"the_stablest_charge": true, "the_sign_from_its_crystal": true, "the_sign_from_the_free_atom": true}, "by_charge": {"−1": {"mean_from_its_crystal_eV": {"r²SCAN": 4.97, "r²SCAN+rVV10": 5.08, "PBEsol": 5.34}, "mean_from_the_free_atom_eV": {"r²SCAN": -0.7, "r²SCAN+rVV10": -1.03, "PBEsol": -1.07, "HSE06": 0.45, "DD-PBE0": 1.29}, "r²SCAN_lowest_sites": {"cell 1": {"from_its_crystal_eV": 5.23, "charge_correction_in_that_eV": 0.43, "film's_bonds_changed": {"broken": {"Si–O": 1}}, "neighbours_Å": "O 2.16, Si 2.18", "guest's_Bader_charge_e": -0.74, "cell's_moment_μB": 1.0, "guest's_Hirshfeld_moment_μB": 0.71, "highest_filled_level": {"over_the_film's_valence_edge_eV": 4.45, "share_on_the_guest": 0.63}, "lowest_empty_level": {"over_the_film's_valence_edge_eV": 6.25, "share_on_the_guest": 0.63}, "atoms_within_3.6_Å_of_the_guest_xyz": "O -1.13 -0.21 1.83; Si 1.32 -1.60 0.66; Si -2.33 -1.19 1.51; O -2.07 -2.25 0.31; O 2.43 -0.90 1.67; O 1.51 1.59 2.31; O -0.91 2.62 1.61; O 0.66 -2.77 1.63; O 2.10 -2.54 -0.46; Si 2.78 0.66 1.90"}, "cell 2": {"from_its_crystal_eV": 4.71, "charge_correction_in_that_eV": 0.45, "film's_bonds_changed": {"broken": {"Si–O": 1}}, "neighbours_Å": "O 2.07, Si 2.17", "guest's_Bader_charge_e": -0.7, "cell's_moment_μB": 1.0, "guest's_Hirshfeld_moment_μB": 0.67, "highest_filled_level": {"over_the_film's_valence_edge_eV": 4.51, "share_on_the_guest": 0.57}, "lowest_empty_level": {"over_the_film's_valence_edge_eV": 6.24, "share_on_the_guest": 0.6}, "atoms_within_3.6_Å_of_the_guest_xyz": "O 0.74 -0.82 1.75; Si -1.39 -1.20 -1.16; O 2.23 1.32 0.94; O 0.43 2.98 -0.15; Si 1.99 -1.75 1.46; O -2.95 -1.11 -0.61; O 1.96 -2.55 0.06; O -1.43 -0.88 -2.79; O -1.22 -2.84 -1.25; O -0.20 1.51 -3.04; Si 1.98 2.76 0.28; O -2.41 -1.33 2.04"}}}, "0": {"mean_from_its_crystal_eV": {"r²SCAN": 3.23, "r²SCAN+rVV10": 3.31, "PBEsol": 3.45}, "mean_from_the_free_atom_eV": {"r²SCAN": -2.44, "r²SCAN+rVV10": -2.8, "PBEsol": -2.97, "HSE06": -1.83, "DD-PBE0": -1.51}, "r²SCAN_lowest_sites": {"cell 1": {"from_its_crystal_eV": 3.6, "film's_bonds_changed": "none", "neighbours_Å": "O 2.02, O 2.14, Si 2.31", "guest's_Bader_charge_e": -0.12, "cell's_moment_μB": 0, "highest_filled_level": {"over_the_film's_valence_edge_eV": 2.5, "share_on_the_guest": 0.85}, "lowest_empty_level": {"over_the_film's_valence_edge_eV": 6.02, "share_on_the_guest": 0.35}, "atoms_within_3.6_Å_of_the_guest_xyz": "O 0.31 1.98 -0.28; O -0.32 -2.03 0.59; Si -0.51 1.82 1.33; O -0.79 0.87 2.66; Si 0.97 -2.94 0.02; O -1.97 2.49 0.96; O 2.36 -2.30 0.51; O 0.76 -2.89 -1.57; Si -1.28 -2.50 1.89; Si 0.53 3.15 -1.39"}, "cell 2": {"from_its_crystal_eV": 2.86, "film's_bonds_changed": {"broken": {"Si–O": 1}}, "neighbours_Å": "O 1.94, O 2.08, Si 2.19", "guest's_Bader_charge_e": -0.2, "cell's_moment_μB": 0, "highest_filled_level": {"over_the_film's_valence_edge_eV": 2.55, "share_on_the_guest": 0.66}, "lowest_empty_level": {"over_the_film's_valence_edge_eV": 6.07, "share_on_the_guest": 0.41}, "atoms_within_3.6_Å_of_the_guest_xyz": "O -1.30 -1.36 -0.45; O 1.48 1.39 0.42; Si 1.43 -1.57 0.54; O -0.32 2.92 -0.75; O 2.86 -0.80 0.78; Si 1.25 2.84 -0.34; O 1.53 -2.65 -0.64; Si 2.85 0.78 1.13; Si -2.25 -1.42 -1.72; O 1.10 -2.47 1.85; O -1.80 -0.48 -2.96"}}}, "+1": {"mean_from_its_crystal_eV": {"r²SCAN": 4.48, "r²SCAN+rVV10": 4.46, "PBEsol": 4.81}, "mean_from_the_free_atom_eV": {"r²SCAN": -1.19, "r²SCAN+rVV10": -1.65, "PBEsol": -1.6, "HSE06": -0.82, "DD-PBE0": -0.99}, "r²SCAN_lowest_sites": {"cell 1": {"from_its_crystal_eV": 4.62, "charge_correction_in_that_eV": 0.37, "film's_bonds_changed": "none", "neighbours_Å": "O 2.10, O 2.13, O 2.49", "guest's_Bader_charge_e": 0.58, "cell's_moment_μB": 1.0, "guest's_Hirshfeld_moment_μB": 0.81, "highest_filled_level": {"over_the_film's_valence_edge_eV": 1.09, "share_on_the_guest": 0.9}, "lowest_empty_level": {"over_the_film's_valence_edge_eV": 2.8, "share_on_the_guest": 0.76}, "atoms_within_3.6_Å_of_the_guest_xyz": "O -0.16 1.75 1.15; O 0.85 -1.62 -1.10; O 2.25 -0.64 0.86; O -2.26 -0.05 -1.39; Si 2.42 -1.28 -0.64; O -0.98 2.18 -1.90; O 2.38 1.98 0.61; Si 1.07 2.86 0.87; Si -1.45 2.12 2.11; Si 3.03 0.72 1.38; O 3.01 -0.18 -1.63; Si 0.07 -2.85 -1.94; O -1.38 -2.98 1.07; Si -2.19 1.25 -2.40; O -1.44 -2.39 -2.21"}, "cell 2": {"from_its_crystal_eV": 4.33, "charge_correction_in_that_eV": 0.38, "film's_bonds_changed": {"broken": {"Si–O": 1}}, "neighbours_Å": "O 1.86, O 2.01, Si 2.30", "guest's_Bader_charge_e": 0.28, "cell's_moment_μB": 1.0, "guest's_Hirshfeld_moment_μB": 0.62, "highest_filled_level": {"over_the_film's_valence_edge_eV": -0.26, "share_on_the_guest": 0.5}, "lowest_empty_level": {"over_the_film's_valence_edge_eV": 0.95, "share_on_the_guest": 0.59}, "atoms_within_3.6_Å_of_the_guest_xyz": "O -1.19 -1.32 -0.55; O 1.46 1.33 0.36; Si 1.48 -1.66 0.55; O -0.31 2.87 -0.77; O 2.85 -0.82 0.74; O 1.47 -2.65 -0.68; Si 1.26 2.83 -0.39; Si 2.88 0.76 1.11; Si -2.25 -1.44 -1.80; O 1.10 -2.50 1.85; O -1.78 -0.52 -3.01; O -1.57 2.81 1.48"}}}, "+2": {"mean_from_its_crystal_eV": {"r²SCAN": 6.72, "r²SCAN+rVV10": 6.62, "PBEsol": 6.64}, "mean_from_the_free_atom_eV": {"r²SCAN": 1.05, "r²SCAN+rVV10": 0.51, "PBEsol": 0.23, "HSE06": 1.01, "DD-PBE0": 0.47}, "r²SCAN_lowest_sites": {"cell 1": {"from_its_crystal_eV": 6.66, "charge_correction_in_that_eV": 1.56, "film's_bonds_changed": "none", "neighbours_Å": "O 2.02, O 2.06, O 2.07, O 2.08", "guest's_Bader_charge_e": 0.97, "cell's_moment_μB": 0, "highest_filled_level": {"over_the_film's_valence_edge_eV": -1.2, "share_on_the_guest": 0.68}, "lowest_empty_level": {"over_the_film's_valence_edge_eV": 1.33, "share_on_the_guest": 0.6}, "atoms_within_3.6_Å_of_the_guest_xyz": "O -0.16 -1.87 -0.75; O -1.76 -0.25 1.03; O 0.34 1.87 0.83; O 1.06 -0.03 -1.79; Si 0.49 -1.55 -2.25; Si -2.73 0.85 0.15; O -2.56 0.72 -1.44; Si 0.20 -3.09 0.38; O -0.80 -2.62 1.55; Si -2.22 -1.86 1.38; O -0.47 2.07 -2.43; Si 0.94 1.34 -2.78; O -2.25 2.32 0.56; Si 1.76 2.20 1.70; Si -0.89 3.06 0.97; O 1.76 -2.87 0.64"}, "cell 2": {"from_its_crystal_eV": 6.78, "charge_correction_in_that_eV": 1.56, "film's_bonds_changed": "none", "neighbours_Å": "O 2.03, O 2.05, O 2.08, O 2.11", "guest's_Bader_charge_e": 0.98, "cell's_moment_μB": 0, "highest_filled_level": {"over_the_film's_valence_edge_eV": -1.17, "share_on_the_guest": 0.77}, "lowest_empty_level": {"over_the_film's_valence_edge_eV": 1.38, "share_on_the_guest": 0.59}, "atoms_within_3.6_Å_of_the_guest_xyz": "O 0.97 -0.80 -1.60; O -1.04 0.52 1.69; O 0.60 1.94 -0.42; O -0.23 -2.09 0.16; Si 0.01 -2.20 -1.53; O 1.39 -0.17 2.55; Si -0.16 -0.25 2.91; Si 2.11 0.25 -2.30; O -1.43 -1.83 -2.10; Si 2.27 2.24 -0.22; O 2.85 0.99 -1.06; O -3.06 0.97 0.14; Si -0.52 3.19 -0.40; Si -1.11 -2.69 1.52; Si -2.75 0.76 1.70; O -0.70 -1.76 2.77; O -1.74 2.77 -1.32; O -0.91 3.20 1.15"}}}, "+3": {"mean_from_its_crystal_eV": {"r²SCAN": 11.59, "r²SCAN+rVV10": 11.42, "PBEsol": 11.13}, "mean_from_the_free_atom_eV": {"r²SCAN": 5.92, "r²SCAN+rVV10": 5.31, "PBEsol": 4.71, "HSE06": 6.01, "DD-PBE0": 5.49}, "r²SCAN_lowest_sites": {"cell 1": {"from_its_crystal_eV": 11.44, "charge_correction_in_that_eV": 3.4, "film's_bonds_changed": "none", "neighbours_Å": "O 2.01, O 2.01, O 2.02, O 2.04", "guest's_Bader_charge_e": 1.26, "cell's_moment_μB": 1.0, "guest's_Hirshfeld_moment_μB": 0.49, "lowest_empty_level": {"over_the_film's_valence_edge_eV": -2.31, "share_on_the_guest": 0.49}, "atoms_within_3.6_Å_of_the_guest_xyz": "O 0.90 0.00 -1.80; O -1.79 -0.26 0.88; O -0.18 -1.86 -0.77; O 0.29 1.85 0.80; Si 0.40 -1.56 -2.31; Si -2.81 0.87 0.05; O -2.57 0.72 -1.52; O -0.83 -2.60 1.51; Si 0.16 -3.11 0.35; Si -2.28 -1.89 1.31; Si 0.87 1.37 -2.85; Si 1.73 2.21 1.70; O -2.29 2.31 0.49; O -0.53 2.10 -2.51; Si -0.95 3.07 0.92; O 1.72 -2.88 0.60; O 2.98 1.81 0.81"}, "cell 2": {"from_its_crystal_eV": 11.74, "charge_correction_in_that_eV": 3.61, "film's_bonds_changed": "none", "neighbours_Å": "O 2.01, O 2.02, O 2.04, O 2.05, O 2.28", "guest's_Bader_charge_e": 1.34, "cell's_moment_μB": 1.0, "guest's_Hirshfeld_moment_μB": 0.61, "lowest_empty_level": {"over_the_film's_valence_edge_eV": -2.04, "share_on_the_guest": 0.58}, "atoms_within_3.6_Å_of_the_guest_xyz": "O -1.62 -1.13 0.35; O -1.14 1.58 -0.54; O 1.81 0.89 -0.30; O 0.78 -1.75 0.72; O 0.22 0.55 -2.20; Si -0.73 -2.13 1.40; Si 1.87 0.82 -2.02; Si -0.91 1.76 -2.20; Si 2.81 0.94 1.15; O -0.81 -1.44 2.80; Si -1.62 2.80 0.54; O -1.87 1.99 1.88; O 2.97 -0.62 1.53; Si 2.45 -2.09 1.12; Si -3.31 -0.84 0.06; O 2.02 1.67 2.34"}}}}, "doubts": ["Some of these results are doubtful; see the notes after them."], "notes_on_the_results": {"doubts": ["At charge +1, the cells' sites rank quite differently in DD-PBE0 than in r²SCAN, so the mean there is probably too high, and its levels unsure."]}, "run_times": ["the guest's starting places, by geometry alone, 2 runs: 9 to 11 s each on 4 vCPUs (AMD EPYC 9755).", "relaxations with a learned potential, and not DFT, 20 runs (109 atoms): 3 to 20 s each on one shared H100.", "relaxations at each charge, in r²SCAN at the searches' cutoff, in our DFT code, 2 runs (109 atoms): 142 to 150 s each on one H100.", "relaxations at each charge, in r²SCAN at the searches' cutoff, in our DFT code, 6 runs (109 atoms): 78 to 694 s each on 4 vCPUs (AMD EPYC 9755).", "single points in r²SCAN, then r²SCAN+rVV10, then PBEsol, with the search for lower states, in our DFT code, 12 runs (108 to 109 atoms): 51 to 369 s each on 8 vCPUs (AMD EPYC, AMD EPYC 9755).", "single points in HSE06, then DD-PBE0, with the search for lower states, in our DFT code, 2 runs (108 atoms): 14 to 21 s each on one H200.", "relaxations of the film with the guest taken out, in r²SCAN at the searches' cutoff, in our DFT code, 2 runs (108 atoms): 313 to 447 s each on 4 vCPUs (AMD EPYC 9755).", "single points in HSE06, then DD-PBE0, with the search for lower states, in our DFT code, 10 runs (109 atoms): 26 to 47 s each on one H100.", "the free atom in r²SCAN, in our DFT code (1 atoms): 597 s on 8 vCPUs (Intel Xeon).", "the free atom in r²SCAN+rVV10, in our DFT code (1 atoms): 1,055 s on 8 vCPUs (Intel Xeon).", "the free atom in PBEsol, in our DFT code (1 atoms): 42 s on 8 vCPUs (AMD EPYC).", "the free atom in HSE06, in our DFT code (1 atoms): 280 s on 8 vCPUs (Intel Xeon).", "the free atom in DD-PBE0, in our DFT code (1 atoms): 284 s on 8 vCPUs (AMD EPYC 9755).", "the guest's own crystal, relaxed in r²SCAN, in our DFT code (1 atoms): 18 s on 8 vCPUs (Intel Xeon).", "the guest's own crystal, relaxed in r²SCAN+rVV10, in our DFT code (1 atoms): 19 s on 8 vCPUs (Intel Xeon).", "the guest's own crystal, relaxed in PBEsol, in our DFT code (1 atoms): 13 s on 8 vCPUs (Intel Xeon)."]}